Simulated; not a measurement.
{"film": "hydrogenated amorphous silicon carbonitride (SiCN:H) with 39% H", "gas": "NH₃", "bond": "Si–CH₃", "reaction": "Si–CH₃ + NH₃ → Si–NH₂ + CH₄", "method": "Plane-wave PAW DFT in VASP 6.6.1, at Γ, in fixed periodic cells with one molecule and no spin. The learned potential PET-MAD, with D3(BJ), proposed paths from each bond's roomiest sides, chose the bonds that DFT repeats, and chose the optimiser's steps. r²SCAN+rVV10 converged every minimum and saddle on its own forces at 400 eV, and relaxed down both sides of each saddle. Vibrations, and the energies that an outcome or a doubt quotes, are also at those settings. The other energies are single points at those structures, at 600 eV and with harder PAW datasets for most non-metals, in r²SCAN+rVV10, r²SCAN, rev-vdW-DF2 and PBE0-D3(BJ), of which the last three may prefer other structures. The top and the products were also tried as a triplet and with opposed spins, in r²SCAN+rVV10.", "cells": "The film is modelled by 5 periodic cells, with no surface, which were chosen from 12 for a low energy and a wide gap. Each was built from chosen groups, with no dangling bond, by Wooten, Winer and Weaire's bond switching on our own rough springs, at a chosen 1.9 g/cm³, so its chemistry is assumed, and a deposited film has more defects. The learned potential PET-MAD-S 1.6 then relaxed each, with or without a brief anneal, and kept whichever of 50 or more local disturbances lowered it, and r²SCAN+rVV10 relaxed it to zero stress. This record uses 5 of them, with their atoms relaxed again in VASP.", "atoms_in_a_cell": {"Si": 36, "N": 22, "C": 28, "H": 54}, "check_against_measurements": "These reactions missed our check against the literature, which is thin, and covers only H₂O and H₂ at Si–O, Ge–O, Si–Si and Si–N. With zero-point energies, r²SCAN+rVV10's lowest energies of reaction were 0.5 to 1.6 eV under four measured enthalpies, in silica, a sodium silicate and amorphous silicon, with one sign right. That mean error of 1.1 eV, or 530% of their size, misses both our first mark of 35% and the looser 0.3 eV that replaced it. Looking afterwards, we found each measured value between our lowest and typical ones, so these quickly made cells' most strained bonds are probably weaker than those that such measurements see. Only two of three measured orders were right, as H₂ came out harder to free from silicon than from its nitride. Two barriers met their mark of 25% on average, which says little: H₂'s release from silicon was 36% too high, and SiO₂'s typical barrier for H₂O matched a value that a model only extrapolates from the growth of cracks.", "known_errors": "In 14 such reactions of small molecules, all four functionals put the top too low against CCSD(T), by 0.16 to 0.23 eV on average (12 to 18%). So their agreement doesn't bound the error, and a rate may be 10³ to 10⁴ times too high at 25 °C, though tunnelling would raise the true one. Their energies of reaction were 0.03 to 0.05 eV off (4 to 8%). At 26 bonds in films, none of them a sulphide or selenide, our second DFT code agreed in r²SCAN+rVV10 to about 0.01 eV (1 to 2%). So did a 2×2×2 mesh, but for In₂O₃ and silicon's Si–Si, where it was 0.05 to 0.08 eV higher (3 to 13%). The search can miss the molecule's lowest pose near a bond, which leaves a barrier too low. The rest is by the learned potential. In a cell twice as wide, tops moved by 0.05 eV on average (3%) and products by 0.08 eV (13%), mostly down. The choice of random bonds leaves a typical value unsure by about 0.2 eV (11% of a top, and 27% of an energy of reaction), and a lowest value depends on these cells' few most strained bonds. In eight cases of silicon's compounds with no metal, a search with twice the effort moved no lowest or median top or energy of reaction by over 0.07 eV (7% of their mean size).", "definitions": "The molecule H–Y splits across one of the film's bonds M–X, to give M–Y and X–H. Here M is Si, X is C, and Y is the molecule's N. Energies over the free gas include the strain of making room in a cell of fixed volume, which a surface would spare, and which can outweigh the bonds' own energies in a dense film or for a large molecule. The molecule reacts alone, inside the film. A second molecule, a surface, a charge or a radical can lower the barrier greatly. Other reactions, as where H goes to an atom that isn't bonded to M, weren't searched, and may be easier or end lower. These products too may lie lower once they have moved further apart. The top is the path's highest saddle, and the barrier counts from the lowest minimum found before it, which is usually the intact molecule near the bond or bound to M. Its way through the film to that minimum isn't included, and may be the slower step. The potential also proposed other forms of the molecule and of the products near the path's two ends, and the ways between those and the path weren't followed. The energy of reaction is that of the products' lowest form found, with the molecule that leaves taken to the gas. Where the film relaxed lower once the gas was taken away, energies count from that. Rates are for one bond, by harmonic transition-state theory, with no tunnelling or back reaction. Only the molecule, M, X and X's own H vibrate, none more softly than 60 cm⁻¹. A prefactor goes with the barrier as given, and so holds the zero-point term. The rate at 1 bar is the rate once there times the chance that a molecule is there, in equilibrium with an ideal gas, and free energies have each gas at 1 bar. The film needn't last at these temperatures.", "search": "The cells have 20 such bonds. The potential searched 20 at random. At the random ones it found a saddle at 20. Those counts aren't DFT's.", "summary_eV": {"the lowest top over the free gas": {"r²SCAN+rVV10": 1.52, "r²SCAN": 1.77, "rev-vdW-DF2": 1.47, "PBE0-D3(BJ)": 1.57}, "the barrier at the bond with the lowest top": {"r²SCAN+rVV10": 1.81, "r²SCAN": 1.84, "rev-vdW-DF2": 1.7, "PBE0-D3(BJ)": 1.88}, "the lowest energy of reaction": {"r²SCAN+rVV10": -1.02, "r²SCAN": -1.06, "rev-vdW-DF2": -0.94, "PBE0-D3(BJ)": -0.94}, "a typical top over the free gas": {"r²SCAN+rVV10": 2.17, "r²SCAN": 2.43, "rev-vdW-DF2": 2.15, "PBE0-D3(BJ)": 2.17, "note": "It's over 3 bonds."}, "a typical barrier": {"r²SCAN+rVV10": 1.34, "r²SCAN": 1.34, "rev-vdW-DF2": 1.21, "PBE0-D3(BJ)": 1.4, "note": "It's over 3 bonds."}, "a typical energy of reaction": {"r²SCAN+rVV10": -0.76, "r²SCAN": -0.81, "rev-vdW-DF2": -0.7, "PBE0-D3(BJ)": -0.69, "note": "It's over 3 bonds."}}, "methods_agree_on": {"the sign of the lowest energy of reaction": true, "the sign of a typical energy of reaction": true, "the order of the bonds' tops": true, "the order of their energies of reaction": true}, "bonds": [{"cell": 2, "atoms_M_and_X": [13, 86], "chosen_for": "being typical", "outcome": "The path has one saddle.", "over_the_free_gas_and_the_bare_film_eV": {"before the top": {"r²SCAN+rVV10": 1.37, "r²SCAN": 1.62, "rev-vdW-DF2": 1.36, "PBE0-D3(BJ)": 1.33}, "top": {"r²SCAN+rVV10": 2.23, "r²SCAN": 2.49, "rev-vdW-DF2": 2.21, "PBE0-D3(BJ)": 2.21}, "products": {"r²SCAN+rVV10": -0.81, "r²SCAN": -0.85, "rev-vdW-DF2": -0.74, "PBE0-D3(BJ)": -0.75}}, "barrier_eV": {"r²SCAN+rVV10": 0.86, "r²SCAN": 0.87, "rev-vdW-DF2": 0.85, "PBE0-D3(BJ)": 0.88}, "r²SCAN+rVV10": {"zero-point_energies_to_add_eV": {"before the top": 0.13, "top": -0.02, "products": 0.0}, "top's_imaginary_wavenumber_with_the_rest_of_the_film_held_per_cm": 690, "bare_film": {"M's_neighbours_Å": "N 1.75, C 1.84, C 1.87, C 1.88", "X's_neighbours_Å": "H 1.09, H 1.09, H 1.10, Si 1.87", "angles_at_X_from_M_degrees": [105, 113, 116], "distances_Å": {"M–X": 1.87}, "Bader_charges": {"M": 2.89, "X": -0.76}, "gap_at_Γ_eV": {"r²SCAN+rVV10": 3.89, "PBE0-D3(BJ)": 5.46}}, "before the top": {"distances_Å": {"M–X": 1.95, "M–Y": 1.9, "Y–H": 1.02, "X–H": 2.38}, "Bader_charges": {"M": 2.91, "X": -0.64, "Y": -1.48, "H": 0.44}, "Y's_neighbours_Å": "H 1.02, H 1.05, H 1.05, Si 1.90", "gap_at_Γ_eV": {"r²SCAN+rVV10": 3.41, "PBE0-D3(BJ)": 5.08}}, "top": {"distances_Å": {"M–X": 2.58, "M–Y": 1.83, "Y–H": 1.1, "X–H": 1.69}, "Bader_charges": {"M": 2.88, "X": -0.44, "Y": -1.58, "H": 0.5}, "gap_at_Γ_eV": {"r²SCAN+rVV10": 2.75, "PBE0-D3(BJ)": 4.3}}, "products": {"distances_Å": {"M–Y": 1.73}, "Bader_charges": {"M": 2.97, "Y": -1.61}, "Y's_neighbours_Å": "H 1.02, H 1.02, Si 1.73", "gap_at_Γ_eV": {"r²SCAN+rVV10": 3.89, "PBE0-D3(BJ)": 5.46}}, "atoms_about_M_at_the_top_Å": "Si(M) 0.00 0.00 0.00; N 1.56 0.13 0.90; N(Y) 0.58 -0.82 -1.53; C -0.88 -0.86 1.38; C -0.44 1.80 -0.35; H(H) -0.47 -0.83 -1.86; H 1.49 0.82 1.65; H 0.94 -1.76 -1.36; H -0.26 -1.70 1.71; H 1.37 -0.31 -1.99; H -1.86 -1.26 1.11; C(X) -2.04 -0.95 -1.25; H -2.74 -0.43 -0.60; H -2.01 -2.00 -0.92; H 1.88 -2.43 0.37; N 2.67 -2.01 -0.13; H -2.49 -0.92 -2.26; H -0.81 1.06 -3.45; N 2.83 0.51 -2.57; N -1.72 1.47 -3.22; H -1.10 -0.93 -4.22; H -4.58 -0.10 -1.01", "rates": {"25 °C": {"log10_prefactor_per_s": 15.5, "log10_rate_once_there_per_s": 1.0, "log10_rate_at_1_bar_per_s": -32.5, "its_range_over_the_methods": [-36.8, -32.0], "free_energy_of_reaction_eV": -0.78}, "400 °C": {"log10_prefactor_per_s": 14.5, "log10_rate_once_there_per_s": 8.1, "log10_rate_at_1_bar_per_s": -11.7, "its_range_over_the_methods": [-13.6, -11.5], "free_energy_of_reaction_eV": -0.74}, "900 °C": {"log10_prefactor_per_s": 14.3, "log10_rate_once_there_per_s": 10.6, "log10_rate_at_1_bar_per_s": -4.5, "its_range_over_the_methods": [-5.6, -4.3], "free_energy_of_reaction_eV": -0.67}}}}, {"cell": 3, "atoms_M_and_X": [3, 86], "chosen_for": "low products", "outcome": "The path has one saddle. The barrier counts from another minimum of the molecule's, which lies 0.16 eV under the path's start.", "over_the_free_gas_and_the_bare_film_eV": {"before the top": {"r²SCAN+rVV10": -0.33, "r²SCAN": -0.1, "rev-vdW-DF2": -0.22, "PBE0-D3(BJ)": -0.32}, "top": {"r²SCAN+rVV10": 3.39, "r²SCAN": 3.66, "rev-vdW-DF2": 3.37, "PBE0-D3(BJ)": 3.36}, "products": {"r²SCAN+rVV10": -1.02, "r²SCAN": -1.06, "rev-vdW-DF2": -0.94, "PBE0-D3(BJ)": -0.94}}, "barrier_eV": {"r²SCAN+rVV10": 3.72, "r²SCAN": 3.76, "rev-vdW-DF2": 3.59, "PBE0-D3(BJ)": 3.68}, "r²SCAN+rVV10": {"zero-point_energies_to_add_eV": {"before the top": 0.08, "top": -0.01, "products": -0.03}, "top's_imaginary_wavenumber_with_the_rest_of_the_film_held_per_cm": 1298, "bare_film": {"M's_neighbours_Å": "N 1.71, N 1.77, C 1.85, C 1.86", "X's_neighbours_Å": "H 1.09, H 1.09, H 1.10, Si 1.85", "angles_at_X_from_M_degrees": [108, 110, 114], "distances_Å": {"M–X": 1.85}, "Bader_charges": {"M": 2.96, "X": -0.75}, "gap_at_Γ_eV": {"r²SCAN+rVV10": 4.08, "PBE0-D3(BJ)": 5.67}}, "before the top": {"distances_Å": {"M–X": 1.85, "M–Y": 5.41, "Y–H": 1.02, "X–H": 3.57}, "Bader_charges": {"M": 2.96, "X": -0.72, "Y": -1.19, "H": 0.4}, "Y's_neighbours_Å": "H 1.02, H 1.02, H 1.02", "gap_at_Γ_eV": {"r²SCAN+rVV10": 4.12, "PBE0-D3(BJ)": 5.7}}, "top": {"distances_Å": {"M–X": 2.39, "M–Y": 1.83, "Y–H": 1.18, "X–H": 1.49}, "Bader_charges": {"M": 2.96, "X": -0.42, "Y": -1.51, "H": 0.45}, "gap_at_Γ_eV": {"r²SCAN+rVV10": 3.88, "PBE0-D3(BJ)": 5.43}}, "products": {"distances_Å": {"M–Y": 1.7}, "Bader_charges": {"M": 3.05, "Y": -1.66}, "Y's_neighbours_Å": "H 1.01, H 1.01, Si 1.70", "gap_at_Γ_eV": {"r²SCAN+rVV10": 4.0, "PBE0-D3(BJ)": 5.6}}, "atoms_about_M_at_the_top_Å": "Si(M) 0.00 0.00 0.00; N -1.28 -0.48 -1.06; N 0.99 -1.53 -0.11; N(Y) 0.62 0.16 1.72; C 0.78 1.54 -0.71; H(H) -0.38 0.79 1.80; H -1.58 0.30 -1.65; C(X) -1.80 0.82 1.35; H 0.44 -0.66 2.30; H 1.61 0.40 1.78; H -2.24 1.45 0.58; H -2.38 -0.10 1.43; Si 0.17 -2.90 0.48; Si -1.43 -2.03 -1.67; Si 1.06 2.88 0.51; H -1.92 1.39 2.29; H -3.56 0.35 -0.31; N -0.44 3.45 1.19; N 2.33 2.44 1.60; H -1.02 -0.55 3.57; H 2.01 2.06 2.49; H 1.06 0.61 3.65; H -3.68 2.92 1.57; H -3.62 0.54 3.42", "rates": {"25 °C": {"log10_prefactor_per_s": 13.6, "log10_rate_once_there_per_s": -49.3, "log10_rate_at_1_bar_per_s": -52.1, "its_range_over_the_methods": [-56.7, -51.8], "free_energy_of_reaction_eV": -1.03}, "400 °C": {"log10_prefactor_per_s": 12.5, "log10_rate_once_there_per_s": -15.3, "log10_rate_at_1_bar_per_s": -20.5, "its_range_over_the_methods": [-22.6, -20.3], "free_energy_of_reaction_eV": -1.02}, "900 °C": {"log10_prefactor_per_s": 12.1, "log10_rate_once_there_per_s": -3.8, "log10_rate_at_1_bar_per_s": -9.6, "its_range_over_the_methods": [-10.7, -9.5], "free_energy_of_reaction_eV": -1.02}}}}, {"cell": 3, "atoms_M_and_X": [15, 84], "chosen_for": "being typical", "outcome": "The path has one saddle.", "over_the_free_gas_and_the_bare_film_eV": {"before the top": {"r²SCAN+rVV10": 0.26, "r²SCAN": 0.51, "rev-vdW-DF2": 0.38, "PBE0-D3(BJ)": 0.25}, "top": {"r²SCAN+rVV10": 2.03, "r²SCAN": 2.28, "rev-vdW-DF2": 2.0, "PBE0-D3(BJ)": 2.08}, "products": {"r²SCAN+rVV10": -0.76, "r²SCAN": -0.8, "rev-vdW-DF2": -0.7, "PBE0-D3(BJ)": -0.68}}, "barrier_eV": {"r²SCAN+rVV10": 1.77, "r²SCAN": 1.77, "rev-vdW-DF2": 1.62, "PBE0-D3(BJ)": 1.83}, "r²SCAN+rVV10": {"zero-point_energies_to_add_eV": {"before the top": 0.12, "top": -0.03, "products": 0.01}, "top's_imaginary_wavenumber_with_the_rest_of_the_film_held_per_cm": 811, "bare_film": {"M's_neighbours_Å": "N 1.73, N 1.77, C 1.87, C 1.90", "X's_neighbours_Å": "H 1.10, H 1.10, H 1.10, Si 1.87", "angles_at_X_from_M_degrees": [110, 111, 113], "distances_Å": {"M–X": 1.87}, "Bader_charges": {"M": 2.95, "X": -0.74}, "gap_at_Γ_eV": {"r²SCAN+rVV10": 4.08, "PBE0-D3(BJ)": 5.67}}, "before the top": {"distances_Å": {"M–X": 1.88, "M–Y": 3.44, "Y–H": 1.02, "X–H": 3.8}, "Bader_charges": {"M": 2.94, "X": -0.72, "Y": -1.18, "H": 0.39}, "Y's_neighbours_Å": "H 1.02, H 1.02, H 1.02", "gap_at_Γ_eV": {"r²SCAN+rVV10": 4.02, "PBE0-D3(BJ)": 5.62}}, "top": {"distances_Å": {"M–X": 2.46, "M–Y": 1.89, "Y–H": 1.13, "X–H": 1.66}, "Bader_charges": {"M": 2.94, "X": -0.46, "Y": -1.5, "H": 0.49}, "gap_at_Γ_eV": {"r²SCAN+rVV10": 3.75, "PBE0-D3(BJ)": 5.4}}, "products": {"distances_Å": {"M–Y": 1.73}, "Bader_charges": {"M": 3.02, "Y": -1.61}, "Y's_neighbours_Å": "H 1.02, H 1.02, Si 1.73", "gap_at_Γ_eV": {"r²SCAN+rVV10": 4.07, "PBE0-D3(BJ)": 5.66}}, "atoms_about_M_at_the_top_Å": "Si(M) 0.00 0.00 0.00; N 0.41 1.66 -0.23; N -1.81 0.20 0.12; N(Y) 0.20 -0.73 1.73; C 0.30 -1.30 -1.35; H(H) 1.29 -0.59 1.49; H 1.40 1.89 -0.09; H 0.13 -0.71 -2.26; H 1.38 -1.50 -1.37; C(X) 2.43 -0.16 0.36; H -0.09 -1.70 1.83; H -0.20 -0.18 2.50; H 2.58 0.16 -0.68; H -0.66 1.46 -2.48; Si -0.42 2.54 -1.49; H 2.97 0.58 0.98; H 2.96 -1.13 0.42; H 3.95 -0.68 2.06", "rates": {"25 °C": {"log10_prefactor_per_s": 15.1, "log10_rate_once_there_per_s": -14.9, "log10_rate_at_1_bar_per_s": -28.7, "its_range_over_the_methods": [-32.8, -28.1], "free_energy_of_reaction_eV": -0.71}, "400 °C": {"log10_prefactor_per_s": 13.8, "log10_rate_once_there_per_s": 0.6, "log10_rate_at_1_bar_per_s": -9.8, "its_range_over_the_methods": [-11.7, -9.6], "free_energy_of_reaction_eV": -0.65}, "900 °C": {"log10_prefactor_per_s": 13.5, "log10_rate_once_there_per_s": 5.9, "log10_rate_at_1_bar_per_s": -3.2, "its_range_over_the_methods": [-4.2, -3.1], "free_energy_of_reaction_eV": -0.56}}}}, {"cell": 4, "atoms_M_and_X": [6, 85], "chosen_for": "a low top", "outcome": "The path has one saddle.", "over_the_free_gas_and_the_bare_film_eV": {"before the top": {"r²SCAN+rVV10": -0.38, "r²SCAN": -0.17, "rev-vdW-DF2": -0.34, "PBE0-D3(BJ)": -0.37}, "top": {"r²SCAN+rVV10": 1.67, "r²SCAN": 1.92, "rev-vdW-DF2": 1.65, "PBE0-D3(BJ)": 1.72}, "products": {"r²SCAN+rVV10": -0.7, "r²SCAN": -0.73, "rev-vdW-DF2": -0.63, "PBE0-D3(BJ)": -0.62}}, "barrier_eV": {"r²SCAN+rVV10": 2.05, "r²SCAN": 2.09, "rev-vdW-DF2": 1.99, "PBE0-D3(BJ)": 2.09}, "r²SCAN+rVV10": {"zero-point_energies_to_add_eV": {"before the top": 0.05, "top": -0.05, "products": 0.0}, "top's_imaginary_wavenumber_with_the_rest_of_the_film_held_per_cm": 1249, "bare_film": {"M's_neighbours_Å": "N 1.73, N 1.73, C 1.86, C 1.86", "X's_neighbours_Å": "H 1.10, H 1.10, H 1.10, Si 1.86", "angles_at_X_from_M_degrees": [110, 111, 112], "distances_Å": {"M–X": 1.86}, "Bader_charges": {"M": 2.96, "X": -0.74}, "gap_at_Γ_eV": {"r²SCAN+rVV10": 3.81, "PBE0-D3(BJ)": 5.39}}, "before the top": {"distances_Å": {"M–X": 1.86, "M–Y": 4.01, "Y–H": 1.02, "X–H": 4.32}, "Bader_charges": {"M": 2.96, "X": -0.8, "Y": -1.18, "H": 0.4}, "Y's_neighbours_Å": "H 1.02, H 1.02, H 1.02", "gap_at_Γ_eV": {"r²SCAN+rVV10": 3.78, "PBE0-D3(BJ)": 5.37}}, "top": {"distances_Å": {"M–X": 2.32, "M–Y": 1.87, "Y–H": 1.21, "X–H": 1.5}, "Bader_charges": {"M": 2.97, "X": -0.54, "Y": -1.5, "H": 0.45}, "gap_at_Γ_eV": {"r²SCAN+rVV10": 3.79, "PBE0-D3(BJ)": 5.37}}, "products": {"distances_Å": {"M–Y": 1.71}, "Bader_charges": {"M": 3.05, "Y": -1.62}, "Y's_neighbours_Å": "H 1.01, H 1.01, Si 1.71", "gap_at_Γ_eV": {"r²SCAN+rVV10": 3.81, "PBE0-D3(BJ)": 5.39}}, "atoms_about_M_at_the_top_Å": "Si(M) 0.00 0.00 0.00; N -0.09 1.20 1.26; N -1.01 0.79 -1.24; C -1.13 -1.48 0.02; N(Y) 1.63 0.12 -0.91; H(H) 1.87 -0.49 0.11; C(X) 1.44 -1.18 1.37; H 0.56 1.04 2.03; H 1.96 1.08 -1.00; H 0.67 -1.13 2.15; H 1.72 -0.34 -1.81; H -0.71 -2.40 0.43; Si -2.39 -0.96 1.27; H 1.56 -2.23 1.08; Si -2.69 1.03 -0.79; H 2.38 -0.87 1.87; H 0.54 -3.12 3.30; H 3.24 -3.08 1.50; H 4.21 -2.02 -0.76; H 2.68 -2.72 3.36", "rates": {"25 °C": {"log10_prefactor_per_s": 13.1, "log10_rate_once_there_per_s": -21.5, "log10_rate_at_1_bar_per_s": -22.2, "its_range_over_the_methods": [-26.4, -21.8], "free_energy_of_reaction_eV": -0.66}, "400 °C": {"log10_prefactor_per_s": 11.9, "log10_rate_once_there_per_s": -3.4, "log10_rate_at_1_bar_per_s": -6.8, "its_range_over_the_methods": [-8.7, -6.7], "free_energy_of_reaction_eV": -0.62}, "900 °C": {"log10_prefactor_per_s": 11.5, "log10_rate_once_there_per_s": 2.7, "log10_rate_at_1_bar_per_s": -1.4, "its_range_over_the_methods": [-2.4, -1.3], "free_energy_of_reaction_eV": -0.55}}}}, {"cell": 4, "atoms_M_and_X": [13, 83], "chosen_for": "a low top", "outcome": "The path has one saddle. The barrier counts from another minimum of the molecule's, which lies 0.90 eV under the path's start.", "over_the_free_gas_and_the_bare_film_eV": {"before the top": {"r²SCAN+rVV10": -0.28, "r²SCAN": -0.06, "rev-vdW-DF2": -0.24, "PBE0-D3(BJ)": -0.31}, "top": {"r²SCAN+rVV10": 1.52, "r²SCAN": 1.77, "rev-vdW-DF2": 1.47, "PBE0-D3(BJ)": 1.57}, "products": {"r²SCAN+rVV10": -0.9, "r²SCAN": -0.94, "rev-vdW-DF2": -0.86, "PBE0-D3(BJ)": -0.81}}, "barrier_eV": {"r²SCAN+rVV10": 1.81, "r²SCAN": 1.84, "rev-vdW-DF2": 1.7, "PBE0-D3(BJ)": 1.88}, "r²SCAN+rVV10": {"zero-point_energies_to_add_eV": {"before the top": 0.06, "top": -0.05, "products": -0.01}, "top's_imaginary_wavenumber_with_the_rest_of_the_film_held_per_cm": 737, "bare_film": {"M's_neighbours_Å": "N 1.77, N 1.79, C 1.87, C 1.93", "X's_neighbours_Å": "H 1.08, H 1.10, H 1.10, Si 1.87", "angles_at_X_from_M_degrees": [109, 110, 114], "distances_Å": {"M–X": 1.87}, "Bader_charges": {"M": 2.9, "X": -0.7}, "gap_at_Γ_eV": {"r²SCAN+rVV10": 3.81, "PBE0-D3(BJ)": 5.39}}, "before the top": {"distances_Å": {"M–X": 1.87, "M–Y": 4.95, "Y–H": 1.02, "X–H": 3.16}, "Bader_charges": {"M": 2.91, "X": -0.71, "Y": -1.23, "H": 0.37}, "Y's_neighbours_Å": "H 1.02, H 1.02, H 1.02", "gap_at_Γ_eV": {"r²SCAN+rVV10": 3.84, "PBE0-D3(BJ)": 5.42}}, "top": {"distances_Å": {"M–X": 2.54, "M–Y": 1.88, "Y–H": 1.12, "X–H": 1.66}, "Bader_charges": {"M": 2.88, "X": -0.47, "Y": -1.52, "H": 0.49}, "gap_at_Γ_eV": {"r²SCAN+rVV10": 3.51, "PBE0-D3(BJ)": 5.05}}, "products": {"distances_Å": {"M–Y": 1.74}, "Bader_charges": {"M": 2.98, "Y": -1.59}, "Y's_neighbours_Å": "H 1.02, H 1.02, Si 1.74", "gap_at_Γ_eV": {"r²SCAN+rVV10": 3.8, "PBE0-D3(BJ)": 5.38}}, "atoms_about_M_at_the_top_Å": "Si(M) 0.00 0.00 0.00; N 1.19 0.00 1.32; N 0.79 0.86 -1.43; N(Y) -1.11 1.43 0.50; C -0.69 -1.45 -1.06; H(H) -1.49 0.69 1.25; H 0.71 -0.30 2.17; H -0.54 2.18 0.90; C(X) -1.47 -0.85 1.89; H -1.79 1.82 -0.15; H -0.89 -1.78 1.91; N 2.22 -1.38 -1.08; Si 2.45 0.34 -1.49; Si 0.85 -2.03 -1.92; Si -1.92 -0.58 -2.18; H -3.03 -0.67 -0.07; H -1.42 -0.43 2.91; H -2.52 -1.16 1.76; H 1.22 -2.13 2.25; H -2.34 1.85 -1.98; H 0.32 1.06 3.48; H -3.71 2.27 0.25", "rates": {"25 °C": {"log10_prefactor_per_s": 13.6, "log10_rate_once_there_per_s": -17.0, "log10_rate_at_1_bar_per_s": -19.8, "its_range_over_the_methods": [-24.0, -18.8], "free_energy_of_reaction_eV": -0.88}, "400 °C": {"log10_prefactor_per_s": 12.5, "log10_rate_once_there_per_s": -1.0, "log10_rate_at_1_bar_per_s": -5.8, "its_range_over_the_methods": [-7.7, -5.4], "free_energy_of_reaction_eV": -0.84}, "900 °C": {"log10_prefactor_per_s": 12.2, "log10_rate_once_there_per_s": 4.4, "log10_rate_at_1_bar_per_s": -0.8, "its_range_over_the_methods": [-1.9, -0.6], "free_energy_of_reaction_eV": -0.79}}}}, {"cell": 5, "atoms_M_and_X": [19, 84], "chosen_for": "being typical", "outcome": "The path has one saddle. The barrier counts from another minimum of the molecule's, which lies 0.29 eV under the path's start. The molecule rests on another atom than M, and the barrier includes its move from there, where it may split more easily.", "over_the_free_gas_and_the_bare_film_eV": {"before the top": {"r²SCAN+rVV10": 0.88, "r²SCAN": 1.13, "rev-vdW-DF2": 1.09, "PBE0-D3(BJ)": 0.75}, "top": {"r²SCAN+rVV10": 2.26, "r²SCAN": 2.51, "rev-vdW-DF2": 2.24, "PBE0-D3(BJ)": 2.24}, "products": {"r²SCAN+rVV10": -0.73, "r²SCAN": -0.77, "rev-vdW-DF2": -0.67, "PBE0-D3(BJ)": -0.65}}, "barrier_eV": {"r²SCAN+rVV10": 1.38, "r²SCAN": 1.38, "rev-vdW-DF2": 1.16, "PBE0-D3(BJ)": 1.48}, "r²SCAN+rVV10": {"zero-point_energies_to_add_eV": {"before the top": 0.18, "top": -0.03, "products": -0.01}, "top's_imaginary_wavenumber_with_the_rest_of_the_film_held_per_cm": 476, "bare_film": {"M's_neighbours_Å": "N 1.77, N 1.80, C 1.87, C 1.92", "X's_neighbours_Å": "H 1.09, H 1.09, H 1.10, Si 1.87", "angles_at_X_from_M_degrees": [107, 111, 115], "distances_Å": {"M–X": 1.87}, "Bader_charges": {"M": 2.91, "X": -0.72}, "gap_at_Γ_eV": {"r²SCAN+rVV10": 3.78, "PBE0-D3(BJ)": 5.41}}, "before the top": {"distances_Å": {"M–X": 1.88, "M–Y": 3.02, "Y–H": 1.02, "X–H": 3.55}, "Bader_charges": {"M": 2.91, "X": -0.69, "Y": -1.37, "H": 0.46}, "Y's_neighbours_Å": "H 1.01, H 1.02, H 1.02, Si 1.96", "other_bonds_changed": {"made": {"Si–N(Y)": 1}}, "gap_at_Γ_eV": {"r²SCAN+rVV10": 3.78, "PBE0-D3(BJ)": 5.41}}, "top": {"distances_Å": {"M–X": 2.69, "M–Y": 1.83, "Y–H": 1.06, "X–H": 1.78}, "Bader_charges": {"M": 2.88, "X": -0.39, "Y": -1.56, "H": 0.53}, "gap_at_Γ_eV": {"r²SCAN+rVV10": 2.88, "PBE0-D3(BJ)": 4.4}}, "products": {"distances_Å": {"M–Y": 1.71}, "Bader_charges": {"M": 2.99, "Y": -1.64}, "Y's_neighbours_Å": "H 1.02, H 1.02, Si 1.71", "gap_at_Γ_eV": {"r²SCAN+rVV10": 3.76, "PBE0-D3(BJ)": 5.39}}, "atoms_about_M_at_the_top_Å": "Si(M) 0.00 0.00 0.00; N 0.25 1.04 -1.39; N(Y) -1.09 0.93 1.14; N -1.40 -1.17 -0.44; C 1.55 -1.09 0.26; H(H) -0.32 1.58 1.49; H -1.42 0.27 1.88; H 2.35 -0.46 -0.16; H 1.71 -1.04 1.34; H -1.91 1.34 0.69; C(X) 1.45 1.57 1.63; Si 0.90 0.09 -2.72; Si -0.86 -2.32 -1.66; H 2.16 2.07 0.96; H 2.03 0.88 2.26; H -1.44 2.83 -0.58; N -2.18 -1.22 2.36; H 1.11 2.37 2.32; H 2.82 2.58 -0.77; H -2.97 2.74 0.76; H 4.00 1.06 0.47; H -1.00 3.51 2.36; H -3.73 1.69 1.98; H 1.29 4.34 1.25", "rates": {"25 °C": {"log10_prefactor_per_s": 16.5, "log10_rate_once_there_per_s": -6.7, "log10_rate_at_1_bar_per_s": -32.4, "its_range_over_the_methods": [-36.7, -32.0], "free_energy_of_reaction_eV": -0.71}, "400 °C": {"log10_prefactor_per_s": 15.0, "log10_rate_once_there_per_s": 4.7, "log10_rate_at_1_bar_per_s": -11.4, "its_range_over_the_methods": [-13.3, -11.2], "free_energy_of_reaction_eV": -0.68}, "900 °C": {"log10_prefactor_per_s": 14.6, "log10_rate_once_there_per_s": 8.7, "log10_rate_at_1_bar_per_s": -4.0, "its_range_over_the_methods": [-5.1, -3.9], "free_energy_of_reaction_eV": -0.64}}}}], "run_times": ["r²SCAN+rVV10 relaxation of the film alone, in VASP, 5 runs (140 atoms): 214 to 271 s each on 16 vCPUs (AMD EPYC, Intel Xeon).", "a search for the reaction's paths with the learned potential PET-MAD and D3(BJ), 5 runs (144 atoms): 1,381 to 3,723 s each on 8 vCPUs (AMD EPYC).", "r²SCAN+rVV10 search for the saddle and its two sides, in VASP, with the learned potential PET-MAD choosing the steps, 6 runs (144 atoms): 1,562 to 2,916 s each on 16 vCPUs (AMD EPYC, Intel Xeon).", "r²SCAN+rVV10 relaxation of the products, in VASP, with the learned potential PET-MAD choosing the steps, 12 runs (139 atoms): 163 to 407 s each on 16 vCPUs (AMD EPYC, Intel Xeon).", "single points in r²SCAN+rVV10, then rev-vdW-DF2, then r²SCAN, then PBE0-D3(BJ), in VASP, 24 runs (4 to 144 atoms): 165 to 1,673 s each on 16 vCPUs (AMD EPYC, Intel Xeon).", "r²SCAN+rVV10 vibrations of the reacting atoms, by finite differences, in VASP, 24 runs (139 to 144 atoms): 848 to 3,380 s each on 16 vCPUs (AMD EPYC, Intel Xeon).", "r²SCAN+rVV10 single points with no spin, opposed spins and as a triplet, in VASP, 12 runs (139 to 144 atoms): 312 to 783 s each on 16 vCPUs (AMD EPYC, Intel Xeon).", "r²SCAN+rVV10 relaxation of the film once the gas is taken out, in VASP, with the learned potential PET-MAD choosing the steps, 6 runs (140 atoms): 279 to 565 s each on 16 vCPUs (AMD EPYC, Intel Xeon).", "r²SCAN+rVV10 relaxation and vibrations of the free gas, in VASP, 2 runs (4 to 5 atoms): 632 to 650 s each on 16 vCPUs (Intel Xeon)."]}